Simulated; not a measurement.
{"formula": "CeRu4As12", "space_group": "Im-3", "property": "electric field gradients and quadrupole couplings", "method": {"name": "r²SCAN", "program": "dft", "known_error": "In our tests on 74 crystals, none a known magnet or with a U, 83 quadrupole couplings lay typically 10% from the measured ones, but small ones can be far off, and in four salts with nearly degenerate d orbitals Fe's Mössbauer splittings were mostly 1.6 to 3 times too large."}, "notes": ["The gradients are for atoms at rest. Vzz is the tensor's principal value of largest size. A coupling is the size of eQVzz/h, for the isotope's tabulated quadrupole moment Q (Stone, IAEA, INDC(NDS)-0833, 2021).", "Spin–orbit coupling is left out, which can move the gradients at and beside Ce. In our tests it moved some heavy elements' by next to nothing, and Bi's in Bi₂Se₃ by over half.", "The gradients are those of the magnetic state, whose order, uneven filling of the orbitals or slight distortion can give a site a gradient or an asymmetry that the structure's symmetry forbids. Where it makes a site's atoms differ, the largest is given. An NQR line leaves out the hyperfine field of that order, which would split it.", "The remaining notes are on the crystal's structure and ground state.", "r²SCAN leaves the 4f electron of trivalent Ce at the Fermi level, which can make an insulator a metal. A partly filled 4f shell has several states in r²SCAN, and a calculation can end in one that is up to 0.1 eV per atom above the lowest.", "r²SCAN can give a metal moments that are too large, or that the real one lacks, and can choose the wrong order."], "caution": "Some of these results are doubtful; see the notes after them.", "values": {"sites": {"Ce": {"Vzz_1e21_V_per_m2": 0.0}, "Ru": {"Vzz_1e21_V_per_m2": 6.18, "asymmetry": 0.0, "isotope": "101Ru", "quadrupole_coupling_size_MHz": 68.8, "highest_NQR_line_MHz": 20.6}, "As": {"Vzz_1e21_V_per_m2": -14.4, "asymmetry": 0.41, "Vzz_axis": "along ⟨100⟩", "isotope": "75As", "quadrupole_coupling_size_MHz": 109, "highest_NQR_line_MHz": 55.8}}}, "structure": {"cell": {"a": 8.529}, "sites": [["Ce", "2a", 0, 0, 0], ["Ru", "8c", 0.25, 0.25, 0.25], ["As", "24g", 0, 0.1493, 0.3489]], "relaxed_in": "r²SCAN", "starting_structure": "a calculated one from the Materials Project"}, "ground_state": {"method": "r²SCAN", "program": "dft", "energy_above_hull_meV_per_atom": 0, "magnetic_order": "antiferromagnetic"}, "notes_on_the_results": {"notes": ["By Löwdin's projections, As's p orbital along the axis of Vzz holds 1.24 electrons, and the two across it 1.05 each on average. These counts move charge from anions to cations, so they compare only between sites with like neighbours, and to about 0.03 electron. In our tests an imbalance of under 0.2 electron followed the gradient poorly.", "At Ru, a coarser mesh of k-points may change the gradient by up to a quarter, or by 0.04 × 10²¹ V/m² where it is small.", "The remaining notes are on the crystal's structure and ground state.", "The ground state's bands, in r²SCAN, touch or overlap only slightly, and that functional can close a real gap."]}, "run_times": {"this_property": ["r²SCAN single point with electric field gradients, 2 runs (34 atoms, spin-polarised): 70 s (5×5×5 k-mesh) and 15 min (250 k-points) on 16 vCPUs (AMD EPYC).", "r²SCAN single point (34 atoms, 128 k-points, spin-polarised): 91 s on 16 vCPUs (AMD EPYC).", "Together these used 4.6 vCPU-hours."]}}